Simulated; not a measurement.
{"formula": "C22H16Cl4CuS18", "space_group": "P-1", "property": "orbital make-up of the electronic states", "method": {"name": "r²SCAN+rVV10, with Löwdin's projections of the states", "program": "our DFT code", "known_error": "In our tests on 61 crystals, our DFT code and VASP agreed within 0.05 eV on a centre and 1 point on a share nine times in ten, but another choice of orbitals often changes a share by 10 to 60% of itself, and typically moves a centre by 0.1 eV, or by 0.3 for an early metal's d and 0.7 for a metal's p."}, "notes": ["Our DFT code projects the states on free atoms' orbitals, made orthogonal by Löwdin's method, and our own script averages over energy, so counts and shares are approximate.", "A shell's centre is the mean energy of the middle 80% of its filled states, over all its element's atoms, and its marks are the means around their 10% and 90% points. Its count includes its share of the bonds, so a formally empty shell has one too.", "Energies are from the valence-band top, and states are counted down to −12 eV, or −17 for C 2p, S 3p and Cl 3p. A shell may have gaps between its marks, so its centre is a mean and needn't be a level. Weight in a distant band can pull a mark far out, and the centre too.", "The shares of the highest filled and the lowest empty state are means over any states that are degenerate with them. Those within 0.3 eV can differ, since a flatter band nearby can outweigh that state.", "The rest of the states lies in shells that aren't named, such as most elements' outer s, or in no orbital, as between the atoms. Most metals' empty p shells aren't projected on, so their neighbours' counts and shares take in part of that weight.", "The remaining notes are on the crystal's structure and ground state.", "r²SCAN binds monovalent Cu in halides too weakly against divalent Cu and the metal, by 0.3 to 0.5 eV for each Cu atom in our tests against measurement. So it makes the real CuCl, CuBr and CuI unstable, and halides with less Cu too stable.", "Without a U, the gap in r²SCAN+rVV10 of a compound with moments on an open d shell can be several times too narrow.", "r²SCAN+rVV10 can choose the wrong magnetic order, or give one to a crystal that really has none."], "caution": "The crystal's structure or ground state is in some doubt; see the notes after the results.", "structure": {"cell": {"a": 7.72, "b": 9.305, "c": 13.94, "alpha": 71.65, "beta": 84.93, "gamma": 69.81}, "sites": [["Cu", "1a", 0, 0, 0], ["C", "2i", 0.0095, 0.9983, 0.362], ["C", "2i", 0.0421, 0.4676, 0.1258], ["C", "2i", 0.1395, 0.8789, 0.4322], ["C", "2i", 0.141, 0.7421, 0.7812], ["C", "2i", 0.2691, 0.8195, 0.7574], ["C", "2i", 0.3303, 0.6211, 0.5678], ["C", "2i", 0.3439, 0.2189, 0.775], ["C", "2i", 0.3723, 0.473, 0.6449], ["C", "2i", 0.4192, 0.7685, 0.9422], ["C", "2i", 0.4481, 0.7134, 0.5381], ["C", "2i", 0.4866, 0.7814, 0.2103], ["H", "2i", 0.0222, 0.5881, 0.0744], ["H", "2i", 0.0848, 0.4626, 0.1996], ["H", "2i", 0.1419, 0.3761, 0.0968], ["H", "2i", 0.2781, 0.1345, 0.8189], ["H", "2i", 0.32, 0.7081, 0.9754], ["H", "2i", 0.3661, 0.8945, 0.9392], ["H", "2i", 0.386, 0.8737, 0.154], ["H", "2i", 0.4531, 0.2896, 0.0127], ["S", "2i", 0.0654, 0.1621, 0.2861], ["S", "2i", 0.1127, 0.7018, 0.507], ["S", "2i", 0.1807, 0.556, 0.8699], ["S", "2i", 0.2068, 0.9993, 0.66], ["S", "2i", 0.2123, 0.3773, 0.6797], ["S", "2i", 0.3407, 0.329, 0.4183], ["S", "2i", 0.3485, 0.8989, 0.447], ["S", "2i", 0.4228, 0.6227, 0.2863], ["S", "2i", 0.4845, 0.7472, 0.8174], ["Cl", "2i", 0.0577, 0.8318, 0.1603], ["Cl", "2i", 0.1858, 0.128, 0.0284]], "relaxed_in": "r²SCAN+rVV10", "starting_structure": "a measured one from the Crystallography Open Database"}, "values": {"filled_shells": {"Cu 3d": {"electrons_per_atom": 9.4, "centre_eV": -2.41, "lower_mark_eV": -4.0, "upper_mark_eV": -1.2}, "C 2p": {"electrons_per_atom": 3.1, "centre_eV": null, "lower_mark_eV": null, "upper_mark_eV": -2.6}, "H 1s": {"electrons_per_atom": 0.6, "centre_eV": -6.16, "lower_mark_eV": -9.7, "upper_mark_eV": -3.8}, "S 3p": {"electrons_per_atom": 3.9, "centre_eV": null, "lower_mark_eV": null, "upper_mark_eV": -1.0}, "Cl 3p": {"electrons_per_atom": 5.6, "centre_eV": -2.04, "lower_mark_eV": -3.9, "upper_mark_eV": -0.9}}, "shares_within_0.3_eV_of_the_valence_band_top_percent": {"S 3p": 44, "C 2p": 25, "Cl 3p": 21, "Cu 3d": 7, "the rest": 3}, "shares_within_0.3_eV_of_the_conduction_band_bottom_percent": {"S 3p": 61, "C 2p": 35, "Cl 3p": 1, "the rest": 3}, "shares_of_the_highest_filled_state_percent": {"S 3p": 54, "C 2p": 33, "Cl 3p": 8, "Cu 3d": 2, "H 1s": 1, "the rest": 3}, "shares_of_the_lowest_empty_state_percent": {"S 3p": 60, "C 2p": 35, "Cl 3p": 1, "Cu 3d": 1, "the rest": 3}, "other_spins_edge_below_the_valence_band_top_eV": 0.01, "other_spins_edge_above_the_conduction_band_bottom_eV": 0.01, "top_and_bottom_have_opposite_spins": true}, "ground_state": {"method": "r²SCAN+rVV10", "program": "our DFT code", "energy_above_hull_meV_per_atom": 200, "magnetic_order": "ferromagnetic", "kind_of_order_is_decided_in_this_method": false}, "notes_on_the_results": {"notes": ["Part of C 2p lies far down, among the s bands, which pull its lower mark down to −13.7 eV, and can pull its centre too, which comes out at −6.86 eV, so neither is given as a value.", "Part of S 3p lies far down, among the s bands, which pull its lower mark down to −9.2 eV, and can pull its centre too, which comes out at −4.42 eV, so neither is given as a value.", "The remaining notes are on the crystal's structure and ground state.", "The magnetic order is undecided, since the lowest states are too close to rank with confidence. The spins lie 7.7 Å or more apart and hardly couple, so they would be paramagnetic at all but the lowest temperatures."]}, "run_times": {"this_property": ["Our DFT code, r²SCAN+rVV10 single point with density of states (61 atoms, 48 k-points, 280-point k-mesh for the density of states, spin-polarised): 18 min on 16 vCPUs (Intel Xeon)."]}}